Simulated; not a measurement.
{"series": "ZrO2, in a cell of 32 formula units, as a film at -1% strain", "what_changes": "the film's plane", "about": "These values are gathered from the members' own records, and the series may have further members that aren't given here. A pair of members is compared in the methods that have both. The methods disagree on it if two put it in opposite orders, each by more than any stated margin, and it's otherwise too close to tell if one is within that margin. Signs are counted likewise. A percentage is null where the mean size is within the margin. Agreement between methods doesn't show that they're right.", "quantities": [{"quantity": "the monoclinic (P2₁/c) phase's energy over that of the polar phase in the film's named orientation, in meV per formula unit", "methods_and_checks": ["DFT, from structures that the learned potential PET-MAD proposed. Each semilocal functional has its own relaxations, and any other method is a single point on those of r²SCAN+rVV10. A film is a bulk cell, strained from its own composition's stress-free polar phase. This phase takes its lowest orientation on that plane in r²SCAN+rVV10, while the polar one that it's set against isn't turned. The other methods mostly keep that orientation, which needn't be their lowest. The nearest checks against measurements follow, for r²SCAN+rVV10. The tetragonal phase's energy over the monoclinic's at 0 K, against the heats of that change in hot HfO2 and ZrO2: 28% too high on 2 values (mark 30%); the change is 98% off. This missed our marks. Whether the dopants with which one lab found a high remanent polarisation (Y, La, Sr, Ba, Nd, Sm and Er) favour polar over monoclinic HfO2, at 6.25%, more than those with a low one (Al, Ga, In, Mg, Co and Ni): 42 of 42 pairs go the right way. This met our marks. The order within either group wasn't tested. Which way HfO2's phases move with more Y, Sr, Ba, Mg or Ce, against experiment: 5 of 6 go the right way. This met our marks. The wrong one is Mg's."], "members": [{"member": "(001)", "r²SCAN+rVV10": -27.6, "r²SCAN": -42.0, "PBEsol": -44.3, "LDA": -31.3, "HSE06": -50.4, "RPA@r²SCAN": -30.2}, {"member": "(111)", "note": "Its own record lists a doubt. The cell that is listed as the monoclinic phase is strongly distorted, and lies 39% of the way to the tetragonal phase.", "r²SCAN": 12.3, "PBEsol": 20.4, "LDA": 39.5, "HSE06": 1.1}, {"member": "(011)", "r²SCAN+rVV10": 18.0, "r²SCAN": 1.5, "PBEsol": 5.0, "LDA": 23.2, "HSE06": -9.4}, {"member": "(101)", "note": "Its own record lists a doubt. The cell that is listed as the monoclinic phase is strongly distorted, and lies 42% of the way to the tetragonal phase. In LDA, the monoclinic phase distorted past our own limits for counting it as that phase.", "r²SCAN": 38.1, "PBEsol": 50.3, "HSE06": 25.9}]}, {"quantity": "the tetragonal (P4₂/nmc) phase's energy over that of the polar phase in the film's named orientation, in meV per formula unit", "methods_and_checks": ["DFT, from structures that the learned potential PET-MAD proposed. Each semilocal functional has its own relaxations, and any other method is a single point on those of r²SCAN+rVV10. A film is a bulk cell, strained from its own composition's stress-free polar phase. This phase takes its lowest orientation on that plane in r²SCAN+rVV10, while the polar one that it's set against isn't turned. The other methods mostly keep that orientation, which needn't be their lowest. The nearest checks against measurements follow, for r²SCAN+rVV10. The tetragonal phase's energy over the monoclinic's at 0 K, against the heats of that change in hot HfO2 and ZrO2: 28% too high on 2 values (mark 30%); the change is 98% off. This missed our marks. Whether the dopants with which one lab found a high remanent polarisation (Y, La, Sr, Ba, Nd, Sm and Er) favour polar over monoclinic HfO2, at 6.25%, more than those with a low one (Al, Ga, In, Mg, Co and Ni): 42 of 42 pairs go the right way. This met our marks. The order within either group wasn't tested. Which way HfO2's phases move with more Y, Sr, Ba, Mg or Ce, against experiment: 5 of 6 go the right way. This met our marks. The wrong one is Mg's."], "members": [{"member": "(001)", "r²SCAN+rVV10": 26.1, "r²SCAN": 29.8, "PBEsol": 25.1, "LDA": 9.9, "HSE06": 30.8, "RPA@r²SCAN": 25.8}, {"member": "(111)", "r²SCAN+rVV10": 22.6, "r²SCAN": 26.2, "PBEsol": 21.8, "LDA": 5.4, "HSE06": 27.2}, {"member": "(011)", "r²SCAN+rVV10": 22.8, "r²SCAN": 26.2, "PBEsol": 22.5, "LDA": 8.3, "HSE06": 27.8}, {"member": "(101)", "r²SCAN+rVV10": 28.5, "r²SCAN": 32.0, "PBEsol": 27.0, "LDA": 10.1, "HSE06": 31.9}], "agreement": {"margin": 2.0, "all methods": {"on_each_member's_sign": {"agree": 4, "disagree": 0}, "on_each_pair's_order": {"agree": 2, "disagree": 0, "too_close_to_tell": 4}}, "r²SCAN against r²SCAN+rVV10": {"on_each_member's_sign": {"agree": 4, "disagree": 0}, "on_each_pair's_order": {"agree": 5, "disagree": 0, "too_close_to_tell": 1}, "mean_difference": 3.55, "mean_absolute_difference_as_percent_of_the_mean_size": 14.2, "mean_absolute_difference_in_changes_between_members_as_percent_of_their_mean_size": 4.8}, "PBEsol against r²SCAN+rVV10": {"on_each_member's_sign": {"agree": 4, "disagree": 0}, "on_each_pair's_order": {"agree": 4, "disagree": 0, "too_close_to_tell": 2}, "mean_difference": -0.9, "mean_absolute_difference_as_percent_of_the_mean_size": 3.6, "mean_absolute_difference_in_changes_between_members_as_percent_of_their_mean_size": 18.1}, "LDA against r²SCAN+rVV10": {"on_each_member's_sign": {"agree": 4, "disagree": 0}, "on_each_pair's_order": {"agree": 2, "disagree": 0, "too_close_to_tell": 4}, "mean_difference": -16.6, "mean_absolute_difference_as_percent_of_the_mean_size": 66.3, "mean_absolute_difference_in_changes_between_members_as_percent_of_their_mean_size": 60.5}, "HSE06 against r²SCAN+rVV10": {"on_each_member's_sign": {"agree": 4, "disagree": 0}, "on_each_pair's_order": {"agree": 4, "disagree": 0, "too_close_to_tell": 2}, "mean_difference": 4.42, "mean_absolute_difference_as_percent_of_the_mean_size": 17.7, "mean_absolute_difference_in_changes_between_members_as_percent_of_their_mean_size": 23.3}}}, {"quantity": "the best-oriented polar phase's energy over that of the polar phase in the film's named orientation, in meV per formula unit", "methods_and_checks": ["DFT, from structures that the learned potential PET-MAD proposed. Each semilocal functional has its own relaxations, and any other method is a single point on those of r²SCAN+rVV10. A film is a bulk cell, strained from its own composition's stress-free polar phase. This phase takes its lowest orientation on that plane in r²SCAN+rVV10, while the polar one that it's set against isn't turned. The other methods mostly keep that orientation, which needn't be their lowest. The nearest checks against measurements follow, for r²SCAN+rVV10. The tetragonal phase's energy over the monoclinic's at 0 K, against the heats of that change in hot HfO2 and ZrO2: 28% too high on 2 values (mark 30%); the change is 98% off. This missed our marks. Whether the dopants with which one lab found a high remanent polarisation (Y, La, Sr, Ba, Nd, Sm and Er) favour polar over monoclinic HfO2, at 6.25%, more than those with a low one (Al, Ga, In, Mg, Co and Ni): 42 of 42 pairs go the right way. This met our marks. The order within either group wasn't tested. Which way HfO2's phases move with more Y, Sr, Ba, Mg or Ce, against experiment: 5 of 6 go the right way. This met our marks. The wrong one is Mg's."], "members": [{"member": "(001)", "r²SCAN+rVV10": 0.0, "r²SCAN": 0.0, "PBEsol": 0.0, "LDA": 0.0, "HSE06": 0.0, "RPA@r²SCAN": 0.0}, {"member": "(111)", "r²SCAN+rVV10": 0.0, "r²SCAN": 0.0, "PBEsol": -0.1, "LDA": -0.1, "HSE06": 0.0}, {"member": "(011)", "r²SCAN+rVV10": 0.0, "r²SCAN": 0.0, "PBEsol": 0.0, "LDA": 0.0, "HSE06": 0.0}, {"member": "(101)", "r²SCAN+rVV10": 0.0, "r²SCAN": 0.0, "PBEsol": 0.0, "LDA": 0.0, "HSE06": 0.0}], "agreement": {"margin": 2.0, "all methods": {"on_each_member's_sign": {"agree": 0, "disagree": 0, "too_close_to_tell": 4}, "on_each_pair's_order": {"agree": 0, "disagree": 0, "too_close_to_tell": 6}}, "r²SCAN against r²SCAN+rVV10": {"on_each_member's_sign": {"agree": 0, "disagree": 0, "too_close_to_tell": 4}, "on_each_pair's_order": {"agree": 0, "disagree": 0, "too_close_to_tell": 6}, "mean_difference": 0.0, "mean_absolute_difference_as_percent_of_the_mean_size": null, "mean_absolute_difference_in_changes_between_members_as_percent_of_their_mean_size": null}, "PBEsol against r²SCAN+rVV10": {"on_each_member's_sign": {"agree": 0, "disagree": 0, "too_close_to_tell": 4}, "on_each_pair's_order": {"agree": 0, "disagree": 0, "too_close_to_tell": 6}, "mean_difference": -0.025, "mean_absolute_difference_as_percent_of_the_mean_size": null, "mean_absolute_difference_in_changes_between_members_as_percent_of_their_mean_size": null}, "LDA against r²SCAN+rVV10": {"on_each_member's_sign": {"agree": 0, "disagree": 0, "too_close_to_tell": 4}, "on_each_pair's_order": {"agree": 0, "disagree": 0, "too_close_to_tell": 6}, "mean_difference": -0.025, "mean_absolute_difference_as_percent_of_the_mean_size": null, "mean_absolute_difference_in_changes_between_members_as_percent_of_their_mean_size": null}, "HSE06 against r²SCAN+rVV10": {"on_each_member's_sign": {"agree": 0, "disagree": 0, "too_close_to_tell": 4}, "on_each_pair's_order": {"agree": 0, "disagree": 0, "too_close_to_tell": 6}, "mean_difference": 0.0, "mean_absolute_difference_as_percent_of_the_mean_size": null, "mean_absolute_difference_in_changes_between_members_as_percent_of_their_mean_size": null}}}, {"quantity": "the polar phase's gap, in eV", "methods_and_checks": ["DFT, from structures that the learned potential PET-MAD proposed. Each semilocal functional has its own relaxations, and any other method is a single point on those of r²SCAN+rVV10. A film is a bulk cell, strained from its own composition's stress-free polar phase. The gap counts a defect's level. The nearest checks against measurements follow. The HSE06 gap, against a film of Hf0.5Zr0.5O2: 6% too high on 1 value (mark 10%). This met our marks."], "members": [{"member": "(001)", "r²SCAN+rVV10": 4.39, "r²SCAN": 4.39, "PBEsol": 3.85, "LDA": 3.89, "HSE06": 5.51, "G₀W₀@r²SCAN": 5.79}, {"member": "(111)", "r²SCAN+rVV10": 4.42, "r²SCAN": 4.42, "PBEsol": 3.88, "LDA": 3.92, "HSE06": 5.54}, {"member": "(011)", "r²SCAN+rVV10": 4.43, "r²SCAN": 4.43, "PBEsol": 3.9, "LDA": 3.93, "HSE06": 5.55}, {"member": "(101)", "r²SCAN+rVV10": 4.4, "r²SCAN": 4.4, "PBEsol": 3.86, "LDA": 3.89, "HSE06": 5.52}], "agreement": {"margin": 0.03, "all methods": {"on_each_member's_sign": {"agree": 4, "disagree": 0}, "on_each_pair's_order": {"agree": 1, "disagree": 0, "too_close_to_tell": 5}}, "r²SCAN against r²SCAN+rVV10": {"on_each_member's_sign": {"agree": 4, "disagree": 0}, "on_each_pair's_order": {"agree": 1, "disagree": 0, "too_close_to_tell": 5}, "mean_difference": 0.0, "mean_absolute_difference_as_percent_of_the_mean_size": 0.0, "mean_absolute_difference_in_changes_between_members_as_percent_of_their_mean_size": null}, "PBEsol against r²SCAN+rVV10": {"on_each_member's_sign": {"agree": 4, "disagree": 0}, "on_each_pair's_order": {"agree": 1, "disagree": 0, "too_close_to_tell": 5}, "mean_difference": -0.537, "mean_absolute_difference_as_percent_of_the_mean_size": 12.2, "mean_absolute_difference_in_changes_between_members_as_percent_of_their_mean_size": null}, "LDA against r²SCAN+rVV10": {"on_each_member's_sign": {"agree": 4, "disagree": 0}, "on_each_pair's_order": {"agree": 1, "disagree": 0, "too_close_to_tell": 5}, "mean_difference": -0.502, "mean_absolute_difference_as_percent_of_the_mean_size": 11.4, "mean_absolute_difference_in_changes_between_members_as_percent_of_their_mean_size": null}, "HSE06 against r²SCAN+rVV10": {"on_each_member's_sign": {"agree": 4, "disagree": 0}, "on_each_pair's_order": {"agree": 1, "disagree": 0, "too_close_to_tell": 5}, "mean_difference": 1.12, "mean_absolute_difference_as_percent_of_the_mean_size": 25.4, "mean_absolute_difference_in_changes_between_members_as_percent_of_their_mean_size": null}}}, {"quantity": "the barrier to uniform reversal by the tetragonal structure, in meV per formula unit", "methods_and_checks": ["DFT, from structures that the learned potential PET-MAD proposed. Each semilocal functional has its own relaxations, and any other method is a single point on those of r²SCAN+rVV10. A film is a bulk cell, strained from its own composition's stress-free polar phase. A barrier is its top over the starting state, so it leaves out the larger climb from any lower structure on the way. Barriers have no measured values. The nearest checks against measurements follow, for r²SCAN+rVV10. The steepest slope of a uniform reversal's energy against its polarisation, on the route where it's least, against the coercive fields along c of (111) HfO2 films with Ce, Y or Zr: 7.7 times as large on 5 values (mark 50%). This missed our marks. Films switch by nuclei and moving walls."], "members": [{"member": "(001)", "r²SCAN+rVV10": 45.2, "r²SCAN": 43.8, "PBEsol": 43.4, "LDA": 40.1, "HSE06": 42.6, "RPA@r²SCAN": 47.4}, {"member": "(111)", "r²SCAN+rVV10": 41.5, "r²SCAN": 39.2, "PBEsol": 40.4, "LDA": 38.4, "HSE06": 38.7}, {"member": "(011)", "r²SCAN+rVV10": 41.3, "r²SCAN": 39.3, "PBEsol": 40.0, "LDA": 37.1, "HSE06": 39.2}, {"member": "(101)", "r²SCAN+rVV10": 46.3, "r²SCAN": 44.1, "PBEsol": 44.9, "LDA": 42.8, "HSE06": 42.7}], "agreement": {"margin": 2.0, "all methods": {"on_each_member's_sign": {"agree": 4, "disagree": 0}, "on_each_pair's_order": {"agree": 3, "disagree": 0, "too_close_to_tell": 3}}, "r²SCAN against r²SCAN+rVV10": {"on_each_member's_sign": {"agree": 4, "disagree": 0}, "on_each_pair's_order": {"agree": 4, "disagree": 0, "too_close_to_tell": 2}, "mean_difference": -1.97, "mean_absolute_difference_as_percent_of_the_mean_size": 4.5, "mean_absolute_difference_in_changes_between_members_as_percent_of_their_mean_size": 15.5}, "PBEsol against r²SCAN+rVV10": {"on_each_member's_sign": {"agree": 4, "disagree": 0}, "on_each_pair's_order": {"agree": 4, "disagree": 0, "too_close_to_tell": 2}, "mean_difference": -1.4, "mean_absolute_difference_as_percent_of_the_mean_size": 3.2, "mean_absolute_difference_in_changes_between_members_as_percent_of_their_mean_size": 11.8}, "LDA against r²SCAN+rVV10": {"on_each_member's_sign": {"agree": 4, "disagree": 0}, "on_each_pair's_order": {"agree": 3, "disagree": 0, "too_close_to_tell": 3}, "mean_difference": -3.97, "mean_absolute_difference_as_percent_of_the_mean_size": 9.1, "mean_absolute_difference_in_changes_between_members_as_percent_of_their_mean_size": 35.8}, "HSE06 against r²SCAN+rVV10": {"on_each_member's_sign": {"agree": 4, "disagree": 0}, "on_each_pair's_order": {"agree": 4, "disagree": 0, "too_close_to_tell": 2}, "mean_difference": -2.77, "mean_absolute_difference_as_percent_of_the_mean_size": 6.4, "mean_absolute_difference_in_changes_between_members_as_percent_of_their_mean_size": 25.1}}}, {"quantity": "the barrier to uniform reversal across the cation planes, in meV per formula unit", "methods_and_checks": ["DFT, from structures that the learned potential PET-MAD proposed. Each semilocal functional has its own relaxations, and any other method is a single point on those of r²SCAN+rVV10. A film is a bulk cell, strained from its own composition's stress-free polar phase. A barrier is its top over the starting state, so it leaves out the larger climb from any lower structure on the way. Barriers have no measured values. The nearest checks against measurements follow, for r²SCAN+rVV10. The steepest slope of a uniform reversal's energy against its polarisation, on the route where it's least, against the coercive fields along c of (111) HfO2 films with Ce, Y or Zr: 7.7 times as large on 5 values (mark 50%). This missed our marks. Films switch by nuclei and moving walls."], "members": [{"member": "(001)", "r²SCAN+rVV10": 128.7, "r²SCAN": 140.1, "PBEsol": 135.0, "LDA": 134.9, "HSE06": 160.7, "RPA@r²SCAN": 146.4}, {"member": "(111)", "r²SCAN+rVV10": 123.8, "r²SCAN": 136.7, "PBEsol": 129.9, "LDA": 127.4, "HSE06": 157.8}, {"member": "(011)", "r²SCAN+rVV10": 129.2, "r²SCAN": 141.6, "PBEsol": 135.4, "LDA": 132.8, "HSE06": 162.4}, {"member": "(101)", "r²SCAN+rVV10": 121.2, "r²SCAN": 134.9, "PBEsol": 127.4, "LDA": 123.0, "HSE06": 156.7}], "agreement": {"margin": 2.0, "all methods": {"on_each_member's_sign": {"agree": 4, "disagree": 0}, "on_each_pair's_order": {"agree": 4, "disagree": 0, "too_close_to_tell": 2}}, "r²SCAN against r²SCAN+rVV10": {"on_each_member's_sign": {"agree": 4, "disagree": 0}, "on_each_pair's_order": {"agree": 4, "disagree": 0, "too_close_to_tell": 2}, "mean_difference": 12.6, "mean_absolute_difference_as_percent_of_the_mean_size": 10.0, "mean_absolute_difference_in_changes_between_members_as_percent_of_their_mean_size": 25.6}, "PBEsol against r²SCAN+rVV10": {"on_each_member's_sign": {"agree": 4, "disagree": 0}, "on_each_pair's_order": {"agree": 5, "disagree": 0, "too_close_to_tell": 1}, "mean_difference": 6.2, "mean_absolute_difference_as_percent_of_the_mean_size": 4.9, "mean_absolute_difference_in_changes_between_members_as_percent_of_their_mean_size": 2.1}, "LDA against r²SCAN+rVV10": {"on_each_member's_sign": {"agree": 4, "disagree": 0}, "on_each_pair's_order": {"agree": 5, "disagree": 0, "too_close_to_tell": 1}, "mean_difference": 3.8, "mean_absolute_difference_as_percent_of_the_mean_size": 3.0, "mean_absolute_difference_in_changes_between_members_as_percent_of_their_mean_size": 45.7}, "HSE06 against r²SCAN+rVV10": {"on_each_member's_sign": {"agree": 4, "disagree": 0}, "on_each_pair's_order": {"agree": 4, "disagree": 0, "too_close_to_tell": 2}, "mean_difference": 33.7, "mean_absolute_difference_as_percent_of_the_mean_size": 26.8, "mean_absolute_difference_in_changes_between_members_as_percent_of_their_mean_size": 39.1}}}, {"quantity": "the barrier on the lowest free path found, in meV per formula unit", "methods_and_checks": ["DFT, from structures that the learned potential PET-MAD proposed. Each semilocal functional has its own relaxations, and any other method is a single point on those of r²SCAN+rVV10. A film is a bulk cell, strained from its own composition's stress-free polar phase. A barrier is its top over the starting state, so it leaves out the larger climb from any lower structure on the way. On a free path the rows of atoms needn't reverse in step, so its barrier depends on the cell's size. The main method is r²SCAN+rVV10. The other methods have only the saddle that is highest in the main one. Barriers have no measured values. The nearest checks against measurements follow, for r²SCAN+rVV10. The steepest slope of a uniform reversal's energy against its polarisation, on the route where it's least, against the coercive fields along c of (111) HfO2 films with Ce, Y or Zr: 7.7 times as large on 5 values (mark 50%). This missed our marks. Films switch by nuclei and moving walls."], "members": [{"member": "(001)", "r²SCAN+rVV10": 30.9, "r²SCAN": 31.4, "PBEsol": 28.5, "LDA": 31.7, "HSE06": 34.8}, {"member": "(111)", "r²SCAN+rVV10": 36.1, "r²SCAN": 37.0, "PBEsol": 33.9, "LDA": 36.8, "HSE06": 40.9}, {"member": "(011)", "r²SCAN+rVV10": 31.8, "r²SCAN": 32.5, "PBEsol": 29.6, "LDA": 32.6, "HSE06": 36.2}, {"member": "(101)", "note": "Its rows are in step at its top.", "r²SCAN+rVV10": 46.1, "r²SCAN": 44.0, "PBEsol": 44.7, "LDA": 42.5}]}, {"quantity": "the polarisation that reverses by the tetragonal structure, in μC/cm²", "methods_and_checks": ["DFT, from structures that the learned potential PET-MAD proposed. Each semilocal functional has its own relaxations, and any other method is a single point on those of r²SCAN+rVV10. A film is a bulk cell, strained from its own composition's stress-free polar phase. The nearest checks against measurements follow, for r²SCAN+rVV10. The polarisation by the tetragonal route, against spontaneous ones inferred from Y-doped HfO2 films: 12% off on 3 values (mark 20%). This met our marks. That polarisation, against √3 times the remanent one of (111) HfO2 films with Ce, Y or Zr: 2.1 times as large on 5 values (mark 20%); the changes are 46% off; 2 of 2 go the right way. This missed our marks. A remanent value counts only the part of a film that is polar and switches."], "members": [{"member": "(001)", "r²SCAN+rVV10": 57.2, "r²SCAN": 55.5, "PBEsol": 57.8, "LDA": 59.2}, {"member": "(111)", "r²SCAN+rVV10": 56.0, "r²SCAN": 54.1, "LDA": 58.5}, {"member": "(011)", "r²SCAN+rVV10": 55.9, "r²SCAN": 54.2, "PBEsol": 56.6, "LDA": 58.2}, {"member": "(101)", "r²SCAN+rVV10": 56.2, "r²SCAN": 54.2, "PBEsol": 56.9, "LDA": 58.8}]}, {"quantity": "the polarisation that reverses across the cation planes, in μC/cm²", "methods_and_checks": ["DFT, from structures that the learned potential PET-MAD proposed. Each semilocal functional has its own relaxations, and any other method is a single point on those of r²SCAN+rVV10. A film is a bulk cell, strained from its own composition's stress-free polar phase. The nearest checks against measurements follow, for r²SCAN+rVV10. The polarisation by the tetragonal route, against spontaneous ones inferred from Y-doped HfO2 films: 12% off on 3 values (mark 20%). This met our marks. That polarisation, against √3 times the remanent one of (111) HfO2 films with Ce, Y or Zr: 2.1 times as large on 5 values (mark 20%); the changes are 46% off; 2 of 2 go the right way. This missed our marks. A remanent value counts only the part of a film that is polar and switches."], "members": [{"member": "(001)", "r²SCAN+rVV10": 65.4, "r²SCAN": 66.5, "PBEsol": 65.4, "LDA": 65.8}, {"member": "(111)", "r²SCAN+rVV10": 65.2, "r²SCAN": 66.4, "PBEsol": 65.0, "LDA": 65.0}, {"member": "(011)", "r²SCAN+rVV10": 65.4, "r²SCAN": 66.5, "PBEsol": 65.3, "LDA": 65.5}, {"member": "(101)", "r²SCAN+rVV10": 65.2, "r²SCAN": 66.5, "PBEsol": 65.1, "LDA": 65.0}], "agreement": {"margin": 0.3, "all methods": {"on_each_member's_sign": {"agree": 4, "disagree": 0}, "on_each_pair's_order": {"agree": 0, "disagree": 0, "too_close_to_tell": 6}}, "r²SCAN against r²SCAN+rVV10": {"on_each_member's_sign": {"agree": 4, "disagree": 0}, "on_each_pair's_order": {"agree": 0, "disagree": 0, "too_close_to_tell": 6}, "mean_difference": 1.17, "mean_absolute_difference_as_percent_of_the_mean_size": 1.8, "mean_absolute_difference_in_changes_between_members_as_percent_of_their_mean_size": null}, "PBEsol against r²SCAN+rVV10": {"on_each_member's_sign": {"agree": 4, "disagree": 0}, "on_each_pair's_order": {"agree": 0, "disagree": 0, "too_close_to_tell": 6}, "mean_difference": -0.1, "mean_absolute_difference_as_percent_of_the_mean_size": 0.2, "mean_absolute_difference_in_changes_between_members_as_percent_of_their_mean_size": null}, "LDA against r²SCAN+rVV10": {"on_each_member's_sign": {"agree": 4, "disagree": 0}, "on_each_pair's_order": {"agree": 0, "disagree": 0, "too_close_to_tell": 6}, "mean_difference": 0.025, "mean_absolute_difference_as_percent_of_the_mean_size": 0.3, "mean_absolute_difference_in_changes_between_members_as_percent_of_their_mean_size": null}}}]}